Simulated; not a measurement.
{"formula": "ErCd3", "space_group": "Cmcm", "property": "relaxed structure and formation energy", "method": {"name": "r²SCAN", "program": "our DFT code", "known_error": "On compounds of trivalent lanthanides with 4f in the core in our tests, it missed measured volumes by 1.5% and five formation enthalpies by 0.1 eV per atom on average. Its competing phases and elements may have used one too. Put on one zero, their energies agreed within 0.13 meV per atom in nine of ten, but about one magnetic run in fifty ended in another state."}, "notes": ["A learned potential took the relaxation's first steps, and DFT finished it. No distortion of lower symmetry was looked for, except any that an order of spins or orbitals brings, so the crystal may be unstable against one.", "The hull is built from a list of measured and predicted phases of these elements, in the same method. Most of those were relaxed by a learned potential and then loosely by DFT, which in a few left the potential's cell as it was.", "The states at the Fermi level are averaged over about 0.1 eV.", "A label such as Cd1 counts that element's sites, in the structure's order.", "The formation energy is relative to hcp Er (taken without spin, though weak 5d moments would lower it by about 20 meV per atom) and hcp Cd.", "Er is calculated as trivalent, with its 4f electrons held in the core, so their moment and levels are left out. Its PAW file is pslibrary's, regenerated with an added f projector that was set by agreement with VASP.", "Holding 4f in the core leaves false steps in formation energy from one lanthanide to the next. The energy above the hull mostly cancels these steps. A frozen 4f shell overstates the lanthanides' contraction. In our r²SCAN tests against measured cells, insulators' volumes were typically 2% too large with Pr or Nd and 1 to 2% too small with Dy to Tm, against 0.5% too large with Y, La or Lu."], "caution": "Some of these results are doubtful; see the notes after them.", "structure": {"cell": {"a": 7.085, "b": 10.733, "c": 4.796}, "sites": [["Er", "4c", 0, 0.1338, 0.25], ["Cd", "4c", 0, 0.6763, 0.25], ["Cd", "8g", 0.215, 0.4053, 0.25]], "relaxed_in": "r²SCAN", "before_relaxation": {"source": "a calculated one from the Materials Project", "space_group": "Cmcm", "cell": {"a": 7.109, "b": 10.688, "c": 4.814}, "sites": [["Er", "4c", 0, 0.1326, 0.25], ["Cd", "4c", 0, 0.677, 0.25], ["Cd", "8g", 0.2147, 0.405, 0.25]]}}, "values": {"formation_energy_eV_per_atom": -0.308, "energy_above_hull_meV_per_atom": 0, "band_gap_eV": 0.0, "states_at_fermi_level_per_eV_per_atom": 0.41, "unenhanced_sommerfeld_coefficient_mJ_per_K2_per_mol_of_atoms": 0.96, "density_g_per_cm3": 9.19, "volume_Å3_per_atom": 22.79, "magnetic_order_without_4f_moments": "none", "dimensions_of_bonding": 3, "is_polar": false, "nearest_neighbours_Å": {"Cd–Cd": 2.97, "Er–Cd": 3.15}, "neighbours": {"Er": "12 Cd at 3.15 to 3.57 Å and 2 Er at 3.74 Å", "Cd1": "8 Cd (4 at 2.97, 2 at 3.18 and 2 at 3.28 Å) and 4 Er (2 at 3.15 and 2 at 3.57 Å) [distorted anticuboctahedron]", "Cd2": "7 Cd at 2.97 to 3.28 Å and 4 Er (2 at 3.16, 1 at 3.18 and 1 at 3.29 Å)"}, "lowest_mixture_of_other_formulas": [{"formula": "ErCd2", "space_group": "P6/mmm", "share_of_atoms": 0.5, "formation_energy_eV_per_atom": -0.355, "structure_is_from": "the Materials Project"}, {"formula": "ErCd5", "space_group": "C2/m", "share_of_atoms": 0.5, "formation_energy_eV_per_atom": -0.214, "structure_is_by_analogy": true}], "energy_above_that_mixture_meV_per_atom": -24}, "notes_on_the_results": {"notes": ["Learned potentials relaxed some other structures of this formula and put them higher, and DFT didn't calculate them, so one may still be lower. The nearest are in space groups P6_3/mmc and Fm-3m, and are estimated to lie about 5 and 15 meV per atom higher.", "The relaxed crystal is itself among the listed phases, one from the Materials Project, and the Materials Project or the COD lists a sample in its space group.", "No lower state came from starting with parallel or opposed spins."]}, "run_times": {"relaxation_and_ground_state": ["Our DFT code, r²SCAN single point, 9 runs (8 atoms): from 11 s (192 k-points, light settings) to 30 s (576 k-points) on 4 vCPUs (AMD EPYC), summing to 2.9 min.", "Our DFT code, r²SCAN single point, 4 runs (16 atoms, spin-polarised, light settings): from 9 s to 18 s (both of those: 96 k-points) on 16 vCPUs (AMD EPYC), summing to 49 s.", "Our DFT code, r²SCAN relaxation, 2 runs (8 atoms, 6 steps): 11 s (216 k-points) and 17 s (576 k-points) on 16 vCPUs (AMD EPYC).", "Our DFT code, r²SCAN single point with band energies (8 atoms, 252 k-points, bands at 211 k-points): 12 s on 16 vCPUs (AMD EPYC).", "Together these used 35 vCPU-minutes."]}}